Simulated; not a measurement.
{"material": "amorphous In₆₉Zn₂₁W₁₀ oxide", "family": "amorphous oxide semiconductors", "design": {"base": "In", "second": "Zn", "second_percent": 21, "third": "W", "third_percent": 10, "fourth": null, "fourth_percent": 0}, "nominal_atomic_percent": {"In": 27.11, "O": 60.71, "W": 3.93, "Zn": 8.25}, "method": "One cell of this glass, which learned potentials quenched from the melt and DFT then relaxed. One cell's values scatter about the glass's. Springs kept the hot anions from pairing. So fast a quench leaves more disorder than a real glass has, and the composition may really crystallise or unmix. VASP then calculated the cells in r²SCAN+rVV10 at one k-point, without spin. A cell counts as relaxed if no force is over 0.15 eV/Å. A learned potential proposes how the ions follow a strain or a field, and directions in which it slides are pinned. That can leave one cell's modulus a fifth too high. The moduli are Voigt's averages, an upper bound. Neighbours are counted within 1.32 times the cation's usual distance to its three nearest anions, and their means are over the cations. The mean bond length averages each kind of bond's median. The formation energy is from the elements' crystals and molecules, whose runs had their own cutoff and k-meshes, with no correction. The electrons' responses are plain r²SCAN's. The spectrum is of independent electrons on a finer mesh, with the empty bands raised by HSE06's shift. Tauc's line is fitted where α is 30,000 to 200,000 per cm, and no gap is given where it ends well below the cells' lowest transitions. The index is at 633 nm, from ε∞ in a finite field, with that spectrum's dispersion.", "check_against_measurements": {"summary": "Against measurements on dense films and bulk glasses of oxides and oxynitrides, this method's mean error, and its root-mean-square error in a change, were: density 1% low and 5% (45 cases); Young's modulus 18% low and 21% (29 cases); index 1% high and 3% (34 cases); dielectric constant κ 3% low and 37% (76 cases); Tauc gap 13% low and 23% (31 cases, and 1 with no value). Over amorphous materials of all sorts, they were 1% high and 2% for 50 bond lengths, and 1% high and 13% for 53 coordination numbers. No formation energy or thermal conductivity was compared.", "properties": {"density": {"bar": "met", "least_change_taken_as_resolved": "12%"}, "Young's modulus": {"bar": "missed, with an error in a change of 21% (23% among films), against a bar of 11% and 64% for predicting no change", "least_change_taken_as_resolved": "26%"}, "refractive index": {"bar": "missed, with an error in a change of 4.1% among films, against a bar of 3.5% and 19% for predicting no change", "least_change_taken_as_resolved": "7%"}, "dielectric constant κ": {"bar": "missed, with an error in a change of 37% (45% among films), against a bar of 15% and 90% for predicting no change", "least_change_taken_as_resolved": "57%"}, "mean bond length": {"bar": "missed, with an error in a change of 2.7% among films, against a bar of 2% and 22% for predicting no change", "least_change_taken_as_resolved": "4%"}, "mean coordination number": {"bar": "missed, with an error in a change of 13% (15% among films), against a bar of 10% and 69% for predicting no change", "least_change_taken_as_resolved": "17%"}}}, "atoms_in_the_cell": {"In": 28, "O": 63, "W": 4, "Zn": 9}, "density_g_per_cm3": 6.389, "youngs_modulus_gpa": 74.473, "mean_coordination": 5.024, "mean_bond_length_angstrom": 2.09, "formation_energy_ev_per_atom": -1.778, "bulk_modulus_gpa": 88.146, "shear_modulus_gpa": 27.396, "failures": [], "structure_from_the_learned_potential": {"cubic_cell_side_angstrom": 11.34, "positions_angstrom": {"In": [[6.979, 2.424, 8.271], [10.422, 1.404, 8.285], [0.024, 8.912, 6.433], [0.972, 6.438, 8.221], [1.629, 3.703, 6.157], [7.829, 10.69, 9.301], [2.466, 10.883, 4.143], [7.333, 1.579, 0.511], [1.07, 2.771, 2.604], [10.545, 7.859, 10.68], [10.971, 0.718, 5.154], [5.465, 10.955, 6.252], [8.964, 4.352, 1.555], [4.398, 5.23, 4.185], [10.532, 9.049, 3.012], [5.448, 6.455, 1.043], [7.754, 5.273, 10.126], [2.212, 0.505, 7.248], [5.579, 7.853, 5.98], [4.721, 0.366, 10.179], [2.089, 3.074, 9.308], [0.008, 4.583, 11.032], [8.668, 7.798, 8.059], [4.403, 5.475, 8.542], [7.062, 5.279, 6.831], [11.057, 5.756, 4.52], [4.01, 3.408, 0.585], [8.426, 10.258, 5.633]], "O": [[5.963, 6.793, 4.025], [2.877, 2.473, 7.449], [0.882, 6.479, 10.39], [0.461, 1.949, 6.667], [3.644, 0.539, 5.61], [9.542, 0.384, 9.849], [8.685, 5.604, 8.242], [4.311, 9.265, 6.653], [6.632, 7.401, 7.769], [10.008, 11.192, 6.84], [9.357, 8.509, 6.257], [0.971, 9.396, 10.233], [1.003, 0.961, 3.627], [0.433, 0.271, 0.432], [8.135, 6.321, 5.408], [3.849, 7.395, 9.227], [10.311, 9.087, 0.989], [9.314, 5.316, 3.44], [5.703, 1.565, 6.986], [6.13, 8.37, 1.637], [7.318, 5.67, 2.055], [3.005, 6.898, 4.007], [6.252, 4.378, 8.577], [7.823, 2.632, 2.541], [7.925, 3.507, 11.246], [3.457, 3.671, 5.033], [1.217, 10.552, 5.839], [0.868, 4.107, 4.196], [3.817, 2.255, 10.101], [9.644, 2.454, 4.695], [9.804, 10.632, 4.071], [4.446, 5.213, 10.768], [5.016, 5.794, 6.338], [3.149, 7.367, 1.203], [1.081, 0.921, 9.209], [8.557, 8.086, 3.228], [0.04, 5.21, 6.603], [1.713, 8.02, 7.175], [7.005, 3.721, 5.2], [8.588, 8.794, 10.004], [6.644, 6.889, 10.703], [4.168, 10.573, 3.055], [2.93, 2.281, 1.972], [6.454, 9.525, 4.868], [5.943, 9.897, 10.131], [2.425, 4.93, 8.128], [5.312, 1.502, 0.826], [0.709, 6.473, 2.223], [7.307, 0.842, 4.778], [9.59, 5.79, 11.245], [4.572, 4.905, 2.146], [3.104, 10.749, 8.88], [3.111, 10.997, 0.183], [10.675, 7.718, 8.556], [8.035, 10.999, 0.777], [2.025, 4.133, 11.188], [0.102, 7.784, 4.472], [7.214, 10.416, 7.352], [1.54, 9.269, 2.805], [8.883, 2.754, 7.626], [11.269, 3.524, 9.179], [10.837, 3.455, 1.401], [6.714, 1.132, 9.8]], "W": [[7.929, 2.429, 4.337], [7.8, 6.562, 3.623], [2.061, 7.524, 2.626], [1.57, 11.007, 10.55]], "Zn": [[10.075, 4.301, 7.773], [3.924, 0.652, 1.851], [3.139, 8.882, 8.142], [5.671, 8.096, 9.452], [2.732, 6.186, 10.9], [9.903, 10.904, 0.282], [4.338, 2.419, 6.069], [7.226, 9.174, 0.302], [5.689, 9.443, 3.085]]}}, "structure_relaxed_by_dft": {"cubic_cell_side_angstrom": 11.297, "positions_angstrom": {"In": [[6.952, 2.421, 8.267], [10.38, 1.448, 8.281], [0.043, 8.818, 6.397], [0.975, 6.398, 8.19], [1.629, 3.69, 6.125], [7.815, 10.659, 9.262], [2.438, 10.822, 4.139], [7.329, 1.56, 0.516], [1.065, 2.737, 2.569], [10.513, 7.83, 10.627], [10.911, 0.729, 5.152], [5.431, 10.917, 6.232], [8.921, 4.336, 1.537], [4.389, 5.204, 4.173], [10.488, 9.029, 3.002], [5.425, 6.427, 1.028], [7.724, 5.26, 10.076], [2.195, 0.503, 7.228], [5.533, 7.826, 5.951], [4.719, 0.343, 10.161], [2.085, 3.049, 9.28], [0.023, 4.582, 11.01], [8.628, 7.785, 8.01], [4.39, 5.455, 8.497], [7.039, 5.251, 6.796], [11.017, 5.72, 4.47], [4.013, 3.382, 0.589], [8.381, 10.244, 5.612]], "O": [[5.92, 6.786, 4.004], [2.879, 2.462, 7.424], [0.887, 6.461, 10.351], [0.459, 1.962, 6.648], [3.617, 0.538, 5.586], [9.495, 0.431, 9.845], [8.654, 5.605, 8.201], [4.263, 9.237, 6.617], [6.588, 7.362, 7.732], [9.896, 11.224, 6.837], [9.325, 8.502, 6.217], [0.945, 9.362, 10.194], [0.99, 0.95, 3.622], [0.452, 0.286, 0.456], [8.112, 6.304, 5.379], [3.821, 7.359, 9.216], [10.281, 9.04, 0.983], [9.266, 5.294, 3.414], [5.687, 1.552, 6.98], [6.118, 8.325, 1.627], [7.28, 5.649, 2.032], [2.985, 6.867, 3.997], [6.228, 4.366, 8.546], [7.785, 2.617, 2.517], [7.889, 3.491, 11.183], [3.445, 3.648, 5.004], [1.178, 10.502, 5.833], [0.875, 4.079, 4.158], [3.794, 2.211, 10.08], [9.595, 2.469, 4.692], [9.757, 10.616, 4.048], [4.461, 5.176, 10.717], [4.981, 5.762, 6.315], [3.155, 7.345, 1.191], [1.072, 0.92, 9.179], [8.524, 8.08, 3.212], [0.05, 5.201, 6.557], [1.744, 7.952, 7.127], [6.936, 3.733, 5.158], [8.583, 8.77, 9.957], [6.635, 6.885, 10.657], [4.14, 10.483, 3.06], [2.925, 2.247, 1.961], [6.426, 9.494, 4.861], [5.934, 9.859, 10.1], [2.421, 4.898, 8.095], [5.31, 1.496, 0.848], [0.705, 6.429, 2.183], [7.257, 0.839, 4.76], [9.556, 5.783, 11.196], [4.557, 4.874, 2.14], [3.083, 10.703, 8.863], [3.122, 10.915, 0.198], [10.649, 7.7, 8.491], [8.014, 10.939, 0.809], [2.03, 4.109, 11.16], [0.115, 7.745, 4.436], [7.163, 10.333, 7.34], [1.522, 9.241, 2.78], [8.834, 2.784, 7.592], [11.218, 3.525, 9.148], [10.781, 3.417, 1.384], [6.693, 1.124, 9.779]], "W": [[7.879, 2.431, 4.316], [7.755, 6.553, 3.598], [2.049, 7.494, 2.607], [1.582, 10.963, 10.519]], "Zn": [[10.041, 4.312, 7.721], [3.931, 0.627, 1.873], [3.12, 8.849, 8.129], [5.646, 8.078, 9.417], [2.747, 6.18, 10.837], [9.884, 10.872, 0.3], [4.333, 2.412, 6.05], [7.244, 9.102, 0.299], [5.691, 9.397, 3.073]]}}, "run_times": ["melt and quench on the learned potential PET-MAD-S 1.6 (with VASP's single points, to correct its pressure), 6 runs (97 to 104 atoms): 4,077 to 8,939 s each on 16 vCPUs (AMD EPYC).", "r²SCAN+rVV10 relaxation in VASP, 6 runs (97 to 104 atoms): 1,062 to 5,082 s each on 16 vCPUs (AMD EPYC, Intel Xeon).", "r²SCAN response to a field in VASP, 4 runs (97 to 104 atoms): 3,211 to 5,361 s each on 16 vCPUs (AMD EPYC).", "r²SCAN+rVV10 force constants in VASP, 4 runs (97 to 104 atoms): 1,833 to 2,233 s each on 16 vCPUs (AMD EPYC, Intel Xeon).", "r²SCAN+rVV10 elastic constants in VASP, 6 runs (97 to 104 atoms): 3,371 to 6,059 s each on 16 vCPUs (AMD EPYC, Intel Xeon).", "HSE06 levels in VASP, 4 runs (97 to 104 atoms): 312 to 506 s each on 16 vCPUs (AMD EPYC, Intel Xeon).", "r²SCAN optical spectrum in VASP, 4 runs (97 to 104 atoms): 1,907 to 2,428 s each on 16 vCPUs (AMD EPYC, Intel Xeon)."]}